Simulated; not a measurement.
{"formula": "Ni3TeO6", "space_group": "R3", "property": "the elastic constants, and the bulk, shear and Young's moduli, in a hybrid", "method": {"name": "small strains in a hybrid, starting from the crystal as relaxed in PBE0", "program": "dft", "run_in": "PBE0", "as_run": ["The DFT code strained the relaxed crystal in PBE0. Its stresses aren't corrected for its coarse k-mesh, since we make no such correction for a magnetic insulator."], "in_general": "The crystal is strained slightly along each independent direction, in the hybrid that relaxed it and its own magnetic order. Each cell's atoms are relaxed on a coarse k-mesh, and r²SCAN's change of stress on a fine one corrects for that, except in a magnetic or correlated insulator, or where a strain nearly closes r²SCAN's gap. The moduli are Hill's means at 0 K. The DFT code relaxes the crystal and each strained cell's atoms, and gives the stresses. Our own scripts combine them and fit the constants."}, "notes": ["The DFT code strained the relaxed crystal in PBE0. Its stresses aren't corrected for its coarse k-mesh, since we make no such correction for a magnetic insulator."], "values": {"bulk_modulus_in_GPa": 181, "shear_modulus_in_GPa": 87, "Young's_modulus_in_GPa": 225}, "structure": {"cell": {"a": 5.103, "c": 13.792}, "sites": [["Ni", "3a", 0, 0, 0], ["Ni", "3a", 0, 0, 0.2024], ["Ni", "3a", 0, 0, 0.4931], ["Te", "3a", 0, 0, 0.6934], ["O", "9b", 0.0303, 0.6928, 0.7633], ["O", "9b", 0.0417, 0.3714, 0.2695]], "relaxed_in": "PBE0", "starting_structure": "a measured one from the Crystallography Open Database"}, "notes_on_the_results": {"notes": ["Elastic constants in GPa (atoms relaxed under strains of about 1%, x along a and y in the plane of a and b): C₁₁ = 314, C₁₂ = 138, C₁₃ = 114, C₃₃ = 278, C₄₄ = 83.8, C₁₄ = 5.9, C₁₅ = −0.7.", "A polycrystal, by Hill's mean: bulk modulus 181 GPa, shear modulus 86.9 GPa, Young's modulus 225 GPa, Poisson's ratio 0.29."]}, "run_times": {"this_calculation": ["PBE0 relaxation in a fixed cell for the elastic constants, 5 runs (20 atoms, 32 k-points, spin-polarised): from 33 s (2 steps) to 1.8 min (4 steps) on 16 vCPUs (AMD EPYC), summing to 6.4 min."]}}